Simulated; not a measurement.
{"formula": "Cd2ZnSe3", "space_group": "Imm2", "property": "point defect", "of": {"defect": "Cd on Zn's site"}, "method": {"name": "DD-RSH-CAM supercell at one k-point, with the atoms held where r²SCAN+rVV10 left them after a search in PBEsol, and corrected for its size", "program": "VASP 6.6.1, with our DFT code for the band gap and the permittivities, and pydefect 0.10.1 for the correction", "known_error": "This sort of defect wasn't checked systematically, but donors' levels deeper than 0.1 eV were 0.4 eV from measured ones on average, and anion vacancies' 0.2 eV."}, "notes": ["Charges from +2 to −2 were calculated, in a supercell of 48 atoms whose images lie 10.3 Å apart. There, at one mean-value k-point, away from Γ, VASP relaxed 16 defect structures with PBEsol, and then, with r²SCAN+rVV10, the best at each charge that the defect held. A relaxation stops, often at its first step in the second functional, once it is predicted to gain under 4 meV more in the first or 8 meV in the second, and that gain is counted. One that runs out of steps may have up to 50 meV left. The size correction (after Kumagai and Oba) uses a static permittivity of 9.7 to 9.9 by axis.", "An electron that might trap itself beside it wasn't sought. Only the nearest neighbours are listed, so longer bonds may be left out.", "The remaining notes are on the crystal's structure and ground state.", "The gap in r²SCAN+rVV10 is typically 20 to 30% too narrow, by our tests."], "structure": {"cell": {"a": 4.179, "b": 12.61, "c": 5.976}, "sites": [["Cd", "4d", 0, 0.3367, 0], ["Zn", "2a", 0, 0, 0.0014], ["Se", "2b", 0, 0.5, 0.7237], ["Se", "4d", 0, 0.1586, 0.7676]], "relaxed_in": "r²SCAN+rVV10", "starting_structure": "a calculated one from the Alexandria database"}, "values": {"host_band_gap_eV": 2.23, "stable_charges": [0], "transition_levels": []}, "ground_state": {"method": "r²SCAN+rVV10", "program": "our DFT code", "energy_above_hull_meV_per_atom": 8, "magnetic_order": "none"}, "notes_on_the_results": {"notes": ["VASP then ran DD-RSH-CAM on two of the defect's structures and on the perfect cell, with the atoms held. Those are the states that were stable in r²SCAN or might become so, and the hybrid hasn't tested any other charge. The valence-band top is the perfect cell's highest level, moved by r²SCAN's step from its k-point to the true top, and the gap of 2.2 eV is DD-RSH-CAM's by our DFT code. DD-RSH-CAM's share of exact exchange falls from 100% at short range to 15% at long range, which is the inverse of the crystal's electronic permittivity, and is half way between at 0.4 Å.", "The defect is neutral at every Fermi level, with no level found in the gap. No positive state was found to be stable in the gap (though the crossing (+2/0) lies only 0.29 eV inside the valence band). No negative state was found to be stable in the gap.", "Counting from the valence-band top, the study from r²SCAN+rVV10's energies, in HSE06's gap of 1.7 eV, has no level in the gap.", "At a charge of 0, it has 4 Se at 2.60 to 2.63 Å, where Zn had 4 Se at 2.44 to 2.48 Å."]}, "run_times": {"this_property": ["Our DFT code, r²SCAN DFPT permittivity and Born charges with their ground state (6 atoms, 144 k-points, 576-point k-mesh for the density and further k-points of its own for the field's response): 4.2 min on 4 vCPUs (Intel Xeon 6975P-C).", "Our DFT code, RPA@r²SCAN dielectric matrix at one q-point with its ground state (6 atoms, 9 k-points, 657 empty bands, 150 eV screening cutoff): 24 s on 16 vCPUs (AMD EPYC).", "Our DFT code, DD-RSH-CAM single point (6 atoms, 135 k-points): 81 s on 16 vCPUs (AMD EPYC).", "Our DFT code, r²SCAN single point, 2 runs (6 atoms): 7 s (64 k-points) and 7 s (243 k-points) on 4 vCPUs.", "Our DFT code, r²SCAN single point with band energies (6 atoms, 64 k-points, bands at 78 k-points): 6 s on 16 vCPUs (AMD EPYC).", "Our DFT code, r²SCAN single point with band energies, 2 runs (6 atoms, bands at 4 k-points): 8 s (64 k-points) and 11 s (135 k-points) on 4 vCPUs.", "Our DFT code, HSE06 single point (6 atoms, 135 k-points): 52 s on 16 vCPUs (AMD EPYC).", "Our DFT code, r²SCAN DFPT Γ-point phonons, permittivity and Born charges with their ground state (6 atoms, 144 k-points, 576-point k-mesh for the density and further k-points of its own for the field's response): 87 s on 16 vCPUs (AMD EPYC).", "pydefect, finite-size charge corrections, 17 runs: 2 to 4 s each on 4 vCPUs, summing to 50 s.", "Its runs, timed or not, include those on the perfect crystal, and the semilocal search for the defect's structures."]}}